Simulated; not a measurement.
{"material": "Ti₂In₅ on 4H-SiC(000-1)", "family": "contacts to silicon carbide", "design": {"semiconductor": "4H-SiC", "face": "(000-1)", "contact": "Ti2In5"}, "name": "Ti₂In₅ on 4H-SiC(000-1)", "semiconductor": "4H-SiC", "semiconductor_face": "(000-1)", "contact": "Ti2In5", "contact_structure": "relaxed from COD 7222709", "contact_space_group": "P4/mbm", "spin": "none, so any magnetic order is left out", "terminating_element": null, "segregated_element": null, "method": "Periodic cells of alternating semiconductor and contact, each with two interfaces and its own orientation of the contact, which takes the strain. The learned potential PET-MAD chose each cell's endings and arrangement. Our DFT code then relaxed all but the semiconductor's middle in r²SCAN (PAW, 480 eV). A barrier joins r²SCAN's Fermi level to the bulk's HSE06 band edges through the electrostatic potential in that middle, with spin–orbit coupling in the valence edge. It is the named face's, and the interface energy is the mean of that face's and the opposite one's. The interface energy is against the bulk semiconductor and the strained contact, whose strain energy is the learned potential's, at the chemical potentials given, which are in the middle of any range that is left free, and against the pure element for any added atoms. That with no reservoir has each cell at the potentials that favour it least, of those that the two crystals allow. A relaxation has settled once its forces are under 0.12 eV/Å and the next step promises under 0.03 eV, or once they are under 0.35 eV/Å and two steps have gained under 0.03 eV.", "check_against_measurements": {"summary": "This method failed its comparison with measurements on such contacts. Against 8 published barriers of cleanly laid or reacted contacts on bare 6H-SiC, it was 0.39 eV off (root mean square), and 0.18 eV too high on average. Seven more, on oxygen-covered 3C-SiC, were 0.71 eV too low. Over all 15, the difference between two contacts was 0.51 eV off, which is worse than the 0.41 eV of predicting none, and had the right sign in only 12 of 23 pairs that differ by 0.2 eV or more. Most compounds, and interface energies, are unchecked. The calculated gaps are 0.11 to 0.14 eV under the measured ones in Hara's thesis (Kyoto University). So these values are this method's, and aren't known to be a real contact's.", "properties": {}}, "notes": ["with one cell, the barrier is that of the arrangement found, and another search could give a different one", "on this polar face the barrier is rough, as the potential's slope in the semiconductor's middle is followed in a straight line to the face", "every interface is clean and at 0 K; the search lets the outer 3 to 4 Å of each crystal mix, which for a reactive metal can take up most or all of the contact, as that may be only 11 Å thick", "the search is short and can miss the lowest arrangement, and the barriers have no image lowering or band bending", "the k-mesh is shifted to leave out the zone's centre, so states at a band's very edge aren't sampled; a negative barrier means that the Fermi level lies in the band, and its size is rough", "VASP supplied the band edges' small steps from the k-mesh to the true extrema, and the spin–orbit shift", "the search could add or remove outer atoms, so the element that meets the contact needn't be the one that usually ends this face"], "electron_barrier_eV": 1.69, "hole_barrier_eV": 1.45, "hse06_band_gap_eV": 3.14, "interface_energy_J_per_m2": 1.48, "interface_energy_with_no_reservoir_J_per_m2": 1.48, "values_are": "means over the cells", "cells_without_a_result": 0, "barrier_standard_error_eV": 0.27, "barrier_standard_error_is": "from the 0.27 eV by which such a contact's cells usually scatter", "chemical_potentials_against_the_elements_eV": {"Si": -0.36, "C": -0.36, "Ti": -0.43, "In": -0.17}, "cells": [{"contact_face": "(100)", "contact_strains_percent": [6.2, 3.0], "area_angstrom2": 65.5, "formula": "C72In40Si72Ti16", "electron_barrier_eV": 1.69, "hole_barrier_eV": 1.45, "interface_energy_J_per_m2": 1.48, "rough_electron_barrier_at_the_opposite_face_eV": 1.46, "k_mesh": [4, 4, 1], "largest_force_eV_per_angstrom": 0.111, "relaxation_settled": true, "thickest_mixed_layer_angstrom": 0.0, "contact_atoms": 56, "contact_atoms_over_3.6_angstrom_from_the_semiconductors": 40, "structure_from_the_learned_potential": {"lattice_angstrom": [[6.152, 0.0, 0.0], [0.0, 10.655, 0.0], [-1.544, 0.778, 42.034]], "species": ["In", "In", "In", "In", "In", "In", "In", "In", "Ti", "Ti", "Si", "Si", "Si", "Si", "Si", "Si", "Si", "Si", "C", "C", "C", "C", "C", "C", "C", "C", "Si", "Si", "Si", "Si", "Si", "Si", "Si", "Si", "C", "C", "C", "C", "C", "C", "C", "C", "Si", "Si", "Si", "Si", "Si", "Si", "Si", "Si", "C", "C", "C", "C", "C", "C", "C", "C", "Si", "Si", "Si", "Si", "Si", "Si", "Si", "Si", "C", "C", "C", "C", "C", "C", "C", "C", "Si", "Si", "Si", "Si", "Si", "Si", "Si", "Si", "C", "C", "C", "C", "C", "C", "C", "C", "Si", "Si", "Si", "Si", "Si", "Si", "Si", "Si", "C", "C", "C", "C", "C", "C", "C", "C", "Si", "Si", "Si", "Si", "Si", "Si", "Si", "Si", "C", "C", "C", "C", "C", "C", "C", "C", "Si", "Si", "Si", "Si", "Si", "Si", "Si", "Si", "C", "C", "C", "C", "C", "C", "C", "C", "Si", "Si", "Si", "Si", "Si", "Si", "Si", "Si", "C", "C", "C", "C", "C", "C", "C", "C", "Ti", "Ti", "In", "In", "In", "In", "In", "In", "In", "In", "Ti", "Ti", "In", "In", "In", "In", "Ti", "Ti", "In", "In", "In", "In", "In", "In", "Ti", "Ti", "In", "In", "In", "In", "Ti", "Ti", "In", "In", "In", "In", "In", "In", "Ti", "Ti", "In", "In", "In", "In", "Ti", "Ti"], "cartesian_positions_angstrom": [[4.623, 2.437, -14.654], [1.548, 2.437, -14.654], [4.624, 5.372, -13.783], [1.549, 5.372, -13.783], [4.616, 8.25, -13.117], [1.54, 8.25, -13.117], [-0.004, 0.388, -12.926], [3.072, 0.388, -12.926], [3.085, 3.483, -12.233], [0.009, 3.483, -12.233], [3.076, 5.341, -10.456], [0.0, 5.342, -10.456], [1.539, 8.014, -10.42], [4.615, 8.015, -10.42], [4.618, 2.624, -10.35], [1.542, 2.624, -10.35], [0.001, 0.012, -10.322], [3.077, 0.011, -10.322], [4.613, 6.231, -9.809], [1.538, 6.23, -9.809], [3.078, 3.549, -9.778], [0.003, 3.549, -9.779], [0.001, 8.886, -9.768], [3.076, 8.885, -9.768], [1.539, 0.872, -9.704], [4.615, 0.873, -9.704], [4.614, 6.223, -7.905], [1.538, 6.222, -7.905], [0.001, 3.559, -7.884], [3.078, 3.559, -7.884], [0.0, 8.879, -7.87], [3.076, 8.879, -7.87], [1.539, 0.886, -7.831], [4.615, 0.886, -7.831], [1.539, 4.446, -7.273], [4.615, 4.447, -7.273], [3.076, 7.101, -7.268], [-0.0, 7.102, -7.267], [4.614, 9.762, -7.24], [3.076, 1.786, -7.241], [1.538, 9.761, -7.24], [0.001, 1.786, -7.24], [3.076, 7.102, -5.362], [4.614, 9.764, -5.345], [3.076, 1.783, -5.345], [4.614, 4.445, -5.362], [0.0, 7.102, -5.362], [1.538, 9.764, -5.346], [0.0, 1.783, -5.344], [1.539, 4.445, -5.363], [4.614, 6.217, -4.729], [0.0, 8.877, -4.721], [4.614, 0.889, -4.721], [0.0, 3.558, -4.726], [1.538, 6.217, -4.729], [3.076, 8.877, -4.721], [1.538, 0.889, -4.721], [3.076, 3.558, -4.726], [4.614, 6.215, -2.832], [0.0, 8.879, -2.832], [4.614, 0.888, -2.832], [0.0, 3.552, -2.832], [1.538, 6.215, -2.832], [3.076, 8.879, -2.832], [1.538, 0.888, -2.832], [3.076, 3.552, -2.832], [6.152, 5.327, -2.209], [1.538, 7.991, -2.209], [0.0, 0.0, -2.209], [1.538, 2.664, -2.209], [3.076, 5.327, -2.209], [4.614, 7.991, -2.209], [3.076, 10.655, -2.209], [4.614, 2.664, -2.209], [6.152, 5.327, -0.315], [1.538, 7.991, -0.315], [0.0, 0.0, -0.315], [1.538, 2.664, -0.315], [3.076, 5.327, -0.315], [4.614, 7.991, -0.315], [3.076, 10.655, -0.315], [4.614, 2.664, -0.315], [4.614, 6.215, 0.315], [0.0, 8.879, 0.315], [4.614, 0.888, 0.315], [0.0, 3.552, 0.315], [1.538, 6.215, 0.315], [3.076, 8.879, 0.315], [1.538, 0.888, 0.315], [3.076, 3.552, 0.315], [4.614, 6.215, 2.203], [0.0, 8.879, 2.203], [4.614, 0.888, 2.203], [0.0, 3.552, 2.203], [1.538, 6.215, 2.203], [3.076, 8.879, 2.203], [1.538, 0.888, 2.203], [3.076, 3.552, 2.203], [3.076, 7.103, 2.826], [4.614, 9.767, 2.826], [3.076, 1.776, 2.826], [4.614, 4.44, 2.826], [0.0, 7.103, 2.826], [1.538, 9.767, 2.826], [0.0, 1.776, 2.826], [1.538, 4.44, 2.826], [3.076, 7.096, 4.724], [4.614, 9.769, 4.718], [3.076, 1.783, 4.719], [4.614, 4.435, 4.734], [-0.0, 7.096, 4.724], [1.538, 9.769, 4.718], [-0.0, 1.783, 4.719], [1.538, 4.435, 4.734], [4.613, 6.213, 5.362], [-0.0, 8.876, 5.343], [4.613, 0.894, 5.341], [-0.0, 3.547, 5.373], [1.538, 6.214, 5.362], [3.076, 8.876, 5.343], [1.538, 0.894, 5.341], [3.075, 3.547, 5.372], [1.537, 0.91, 7.22], [-0.0, 8.876, 7.224], [3.075, 8.876, 7.224], [4.613, 0.91, 7.22], [4.613, 6.198, 7.258], [1.537, 6.198, 7.258], [3.075, 3.54, 7.282], [-0.0, 3.54, 7.282], [3.075, 0.002, 7.8], [-0.001, 0.002, 7.8], [4.613, 8.0, 7.858], [1.537, 8.0, 7.858], [3.075, 5.317, 7.88], [-0.001, 5.317, 7.88], [1.538, 2.652, 7.916], [4.613, 2.653, 7.916], [3.076, 0.045, 9.665], [0.0, 0.045, 9.665], [1.538, 7.955, 9.75], [4.614, 7.955, 9.75], [3.075, 5.303, 9.798], [-0.001, 5.303, 9.798], [1.538, 2.633, 9.874], [4.614, 2.633, 9.874], [1.537, 6.212, 10.329], [4.613, 6.212, 10.329], [4.614, 0.816, 10.382], [1.539, 0.816, 10.382], [3.076, 8.927, 10.398], [0.0, 8.927, 10.398], [3.076, 3.529, 10.432], [0.0, 3.53, 10.432], [1.537, 9.827, 11.703], [4.613, 9.827, 11.703], [1.541, 6.436, 12.575], [4.617, 6.436, 12.575], [3.081, 3.694, 12.735], [0.005, 3.694, 12.735], [3.07, 0.848, 13.532], [6.146, 0.848, 13.532], [0.005, 8.573, 14.207], [3.081, 8.573, 14.207], [1.541, 2.745, 15.191], [4.617, 2.745, 15.191], [3.075, 5.474, 15.484], [-0.001, 5.474, 15.484], [3.092, 0.217, 16.506], [0.016, 0.217, 16.506], [1.54, 8.094, 16.728], [4.615, 8.094, 16.728], [3.08, 3.125, 17.715], [0.004, 3.125, 17.715], [3.086, 6.186, 18.419], [0.01, 6.186, 18.419], [3.072, 9.2, 19.092], [-0.004, 9.2, 19.092], [1.544, 4.264, 20.073], [4.62, 4.264, 20.073], [3.095, 1.491, 20.314], [0.019, 1.491, 20.314], [3.093, 6.824, 21.358], [0.017, 6.824, 21.358], [1.539, 9.59, 21.59], [4.615, 9.59, 21.59], [3.077, 3.884, 22.567], [0.002, 3.884, 22.567], [3.077, 0.849, 23.26], [0.001, 0.849, 23.26], [3.075, 8.46, 23.957], [-0.001, 8.46, 23.957], [1.539, 2.771, 24.895], [4.615, 2.771, 24.895], [3.08, 5.556, 25.19], [0.004, 5.556, 25.19], [3.071, 0.115, 26.237], [-0.005, 0.115, 26.237], [1.536, 8.015, 26.461], [4.611, 8.014, 26.461]]}, "structure_relaxed_in_r2scan": {"lattice_angstrom": [[6.152, 0.0, 0.0], [0.0, 10.655, 0.0], [-1.539, 0.785, 41.916]], "species": ["In", "In", "In", "In", "In", "In", "In", "In", "Ti", "Ti", "Si", "Si", "Si", "Si", "Si", "Si", "Si", "Si", "C", "C", "C", "C", "C", "C", "C", "C", "Si", "Si", "Si", "Si", "Si", "Si", "Si", "Si", "C", "C", "C", "C", "C", "C", "C", "C", "Si", "Si", "Si", "Si", "Si", "Si", "Si", "Si", "C", "C", "C", "C", "C", "C", "C", "C", "Si", "Si", "Si", "Si", "Si", "Si", "Si", "Si", "C", "C", "C", "C", "C", "C", "C", "C", "Si", "Si", "Si", "Si", "Si", "Si", "Si", "Si", "C", "C", "C", "C", "C", "C", "C", "C", "Si", "Si", "Si", "Si", "Si", "Si", "Si", "Si", "C", "C", "C", "C", "C", "C", "C", "C", "Si", "Si", "Si", "Si", "Si", "Si", "Si", "Si", "C", "C", "C", "C", "C", "C", "C", "C", "Si", "Si", "Si", "Si", "Si", "Si", "Si", "Si", "C", "C", "C", "C", "C", "C", "C", "C", "Si", "Si", "Si", "Si", "Si", "Si", "Si", "Si", "C", "C", "C", "C", "C", "C", "C", "C", "Ti", "Ti", "In", "In", "In", "In", "In", "In", "In", "In", "Ti", "Ti", "In", "In", "In", "In", "Ti", "Ti", "In", "In", "In", "In", "In", "In", "Ti", "Ti", "In", "In", "In", "In", "Ti", "Ti", "In", "In", "In", "In", "In", "In", "Ti", "Ti", "In", "In", "In", "In", "Ti", "Ti"], "cartesian_positions_angstrom": [[4.615, 2.425, -14.583], [1.54, 2.425, -14.583], [4.616, 5.374, -13.617], [1.54, 5.374, -13.617], [4.615, 8.25, -13.113], [1.539, 8.25, -13.113], [-0.002, 0.347, -12.95], [3.074, 0.347, -12.95], [3.077, 3.437, -12.207], [0.001, 3.437, -12.207], [3.077, 5.342, -10.497], [0.002, 5.342, -10.497], [1.539, 8.017, -10.452], [4.615, 8.017, -10.452], [4.615, 2.608, -10.328], [1.54, 2.609, -10.328], [0.001, 0.023, -10.326], [3.077, 0.024, -10.326], [4.616, 6.227, -9.824], [1.54, 6.228, -9.824], [3.078, 3.546, -9.79], [0.001, 3.546, -9.79], [0.001, 8.89, -9.782], [3.078, 8.891, -9.782], [1.539, 0.87, -9.683], [4.615, 0.87, -9.683], [4.615, 6.227, -7.924], [1.539, 6.226, -7.924], [0.001, 3.561, -7.888], [3.077, 3.561, -7.888], [0.001, 8.881, -7.882], [3.077, 8.881, -7.882], [1.539, 0.884, -7.818], [4.614, 0.885, -7.818], [1.539, 4.451, -7.276], [4.614, 4.451, -7.276], [3.076, 7.106, -7.272], [0.001, 7.106, -7.272], [4.614, 9.761, -7.234], [3.076, 1.791, -7.231], [1.539, 9.761, -7.233], [0.001, 1.791, -7.231], [3.076, 7.104, -5.369], [4.614, 9.763, -5.346], [3.076, 1.786, -5.341], [4.614, 4.448, -5.368], [0.0, 7.104, -5.37], [1.538, 9.762, -5.345], [0.0, 1.786, -5.342], [1.538, 4.447, -5.367], [4.614, 6.218, -4.73], [0.0, 8.876, -4.719], [4.614, 0.889, -4.719], [0.0, 3.561, -4.725], [1.538, 6.218, -4.73], [3.076, 8.876, -4.719], [1.538, 0.889, -4.719], [3.076, 3.561, -4.725], [4.614, 6.215, -2.832], [0.0, 8.879, -2.832], [4.614, 0.888, -2.832], [0.0, 3.552, -2.832], [1.538, 6.215, -2.832], [3.076, 8.879, -2.832], [1.538, 0.888, -2.832], [3.076, 3.552, -2.832], [6.152, 5.327, -2.209], [1.538, 7.991, -2.209], [0.0, 0.0, -2.209], [1.538, 2.664, -2.209], [3.076, 5.327, -2.209], [4.614, 7.991, -2.209], [3.076, 10.655, -2.209], [4.614, 2.664, -2.209], [6.152, 5.327, -0.315], [1.538, 7.991, -0.315], [0.0, 0.0, -0.315], [1.538, 2.664, -0.315], [3.076, 5.327, -0.315], [4.614, 7.991, -0.315], [3.076, 10.655, -0.315], [4.614, 2.664, -0.315], [4.614, 6.215, 0.315], [0.0, 8.879, 0.315], [4.614, 0.888, 0.315], [0.0, 3.552, 0.315], [1.538, 6.215, 0.315], [3.076, 8.879, 0.315], [1.538, 0.888, 0.315], [3.076, 3.552, 0.315], [4.614, 6.215, 2.203], [0.0, 8.879, 2.203], [4.614, 0.888, 2.203], [0.0, 3.552, 2.203], [1.538, 6.215, 2.203], [3.076, 8.879, 2.203], [1.538, 0.888, 2.203], [3.076, 3.552, 2.203], [3.076, 7.103, 2.826], [4.614, 9.767, 2.826], [3.076, 1.776, 2.826], [4.614, 4.44, 2.826], [0.0, 7.103, 2.826], [1.538, 9.767, 2.826], [0.0, 1.776, 2.826], [1.538, 4.44, 2.826], [3.076, 7.096, 4.724], [4.614, 9.766, 4.718], [3.076, 1.783, 4.719], [4.614, 4.436, 4.734], [-0.0, 7.096, 4.724], [1.538, 9.767, 4.718], [0.0, 1.783, 4.719], [1.538, 4.436, 4.734], [4.614, 6.212, 5.364], [0.0, 8.874, 5.345], [4.614, 0.892, 5.343], [0.0, 3.547, 5.374], [1.538, 6.212, 5.365], [3.076, 8.874, 5.345], [1.538, 0.892, 5.343], [3.076, 3.547, 5.374], [1.538, 0.91, 7.224], [0.0, 8.87, 7.226], [3.076, 8.87, 7.226], [4.614, 0.91, 7.224], [4.614, 6.2, 7.262], [1.538, 6.199, 7.262], [3.076, 3.544, 7.282], [0.0, 3.544, 7.282], [3.076, -0.004, 7.808], [0.0, -0.004, 7.808], [4.614, 7.997, 7.864], [1.538, 7.997, 7.864], [3.076, 5.319, 7.892], [0.0, 5.318, 7.892], [1.538, 2.654, 7.918], [4.614, 2.654, 7.918], [3.077, 0.056, 9.665], [0.001, 0.056, 9.665], [1.538, 7.956, 9.754], [4.614, 7.956, 9.754], [3.076, 5.313, 9.811], [0.0, 5.312, 9.811], [1.538, 2.657, 9.864], [4.614, 2.657, 9.864], [1.538, 6.223, 10.365], [4.614, 6.223, 10.365], [4.614, 0.839, 10.381], [1.539, 0.839, 10.381], [3.076, 8.922, 10.387], [0.001, 8.922, 10.387], [3.076, 3.542, 10.449], [0.0, 3.542, 10.449], [1.539, 9.853, 11.662], [4.615, 9.852, 11.662], [1.54, 6.374, 12.602], [4.616, 6.374, 12.602], [3.077, 3.625, 12.73], [0.002, 3.625, 12.73], [3.079, 0.792, 13.586], [6.155, 0.792, 13.586], [0.002, 8.484, 14.162], [3.077, 8.484, 14.162], [1.541, 2.729, 15.179], [4.617, 2.729, 15.179], [3.078, 5.454, 15.456], [0.003, 5.454, 15.456], [3.078, 0.248, 16.536], [0.002, 0.248, 16.536], [1.542, 8.125, 16.688], [4.618, 8.125, 16.688], [3.08, 3.116, 17.728], [0.004, 3.116, 17.728], [3.079, 6.22, 18.384], [0.004, 6.22, 18.384], [3.083, 9.215, 19.065], [0.008, 9.215, 19.065], [1.541, 4.298, 20.06], [4.617, 4.298, 20.06], [3.074, 1.497, 20.294], [-0.002, 1.497, 20.294], [3.078, 6.83, 21.327], [0.002, 6.83, 21.327], [1.542, 9.618, 21.575], [4.618, 9.618, 21.575], [3.08, 3.908, 22.557], [0.004, 3.908, 22.557], [3.079, 0.872, 23.242], [0.004, 0.872, 23.242], [3.079, 8.448, 23.902], [0.004, 8.448, 23.902], [1.54, 2.792, 24.863], [4.616, 2.792, 24.863], [3.077, 5.565, 25.173], [0.001, 5.565, 25.173], [3.077, 0.117, 26.21], [0.001, 0.117, 26.21], [1.54, 7.961, 26.415], [4.616, 7.961, 26.415]]}}], "run_times": ["structure search with the learned potential PET-MAD (200 atoms): 900 s on 16 vCPUs (AMD EPYC).", "r²SCAN relaxation in our DFT code (200 atoms): 287 s on 16 vCPUs (AMD EPYC).", "r²SCAN single point in our DFT code (200 atoms): 1,001 s on 16 vCPUs (AMD EPYC)."]}